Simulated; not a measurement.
{"formula": "LiSrAuS2", "space_group": "P2/c", "property": "spin–orbit splittings at the band edges", "method": {"name": "r²SCAN with spin–orbit coupling", "program": "dft", "known_error": "In our tests on 11 semiconductors with no atom heavier than tellurium, r²SCAN's split-off energies were typically 5% under the measured ones (in Carrier and Wei, arXiv:cond-mat/0403409), while its gaps are usually too narrow, and its spin splittings have had only one test against measurement (Sakano et al., arXiv:1205.3005)."}, "notes": ["The bands, and so the gap, were made self-consistent with spin–orbit coupling, with no atom moved.", "The crystal has an inversion, which with time reversal keeps every level twofold, so no band's spins are split.", "Coordinates of k are in the reciprocal axes of the conventional cell.", "The remaining notes are on the crystal's structure and ground state.", "The gap in r²SCAN is typically 20 to 30% too narrow, by our tests.", "With spin–orbit coupling a gap in r²SCAN is usually too narrow, so it needn't be nearer the real one than the gap without."], "structure": {"cell": {"a": 6.872, "b": 4.669, "c": 7.35, "beta": 105.21}, "sites": [["Li", "2e", 0, 0.4818, 0.25], ["Sr", "2f", 0.5, 0.8052, 0.25], ["Au", "2a", 0, 0, 0], ["S", "4g", 0.2665, 0.3105, 0.0301]], "relaxed_in": "r²SCAN", "starting_structure": "a calculated one from the Alexandria database"}, "values": {"r²SCAN_gap_without_the_coupling_eV": 2.44, "r²SCAN_gap_with_the_coupling_eV": 2.33, "valence_top_at": "zone-boundary point k = (0.5, 0, 0)", "conduction_bottom_at": "Γ", "valence_spin_splitting_meV": 0, "valence_spin_splitting_coefficient_α_eV_Å": 0, "conduction_spin_splitting_meV": 0, "conduction_spin_splitting_coefficient_α_eV_Å": 0}, "ground_state": {"method": "r²SCAN", "program": "dft", "energy_above_hull_meV_per_atom": 37, "magnetic_order": "none"}, "notes_on_the_results": {"notes": ["Without the coupling, neither edge is a threefold level that lies clear of the other bands, so no split-off energy is given."]}, "run_times": {"this_property": ["r²SCAN+SOC single point with band energies (10 atoms, 36 k-points, with a search for the band edges over many further k-points): 14 s on 16 vCPUs (Intel Xeon)."]}}